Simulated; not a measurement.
{"material": "amorphous SiO₂/largely crystalline HfO₂ with an oxide layer of Sm, at 10.9×10¹⁴ cations/cm²", "family": "thinner and thicker dipole layers between amorphous silica and largely crystalline hafnia", "design": {"dopant": "Sm", "codopant": null, "share": 50, "cations": 12}, "added_cations_1e14_per_cm2": {"Sm": 10.88}, "method": "Learned potentials made this structure. NEP89 quenched the two films, and PET-MAD relaxed them, and then, with every mass set to 25 u, melted the middle of the stack at 5000 K, held it at 3200 K for 4.5 ps, cooled it to 1400 K in 9 ps and then to 100 K, and relaxed it. r²SCAN in our DFT code at 500 eV (PAW, Γ point, dipole correction) then relaxed it for up to 12 steps, towards 0.12 eV/Å. Atoms tagged 0 stayed where the potentials put them, and those tagged 2 moved as one body. The undoped stacks' and crystalline oxides' values were calculated beforehand in our DFT code, with the same PAW files. A threshold shift is the vacuum step of a blank, which is the same stack with a layer of HfO₂, less this stack's. The learned potential is poor for open 4f shells, so it melted Y in place of Sm, and only the DFT relaxation tells the two apart. There Sm is trivalent, with its 4f electrons held in the core, so their levels are left out of the gap. The blank's layer has as many cations as this one. What HSE06 adds to the blank is taken from a blank with eight. No cell was tested for whether bonds still join the silica to the hafnia.", "check_against_measurements": "At this dose the method failed its check. With La, Al and Y, mean shifts from the blank were 0.37 V off, where predicting no shift gives 0.29, though the three came out in the measured order. From the stack with no layer, which wasn't the check's zero, they were 0.20 V off. The measured values were interpolated or scaled from other doses, and the other elements and quantities are unchecked at this one. No measured shift was compared for Sm.", "limits": "There is no silicon channel, gate metal or fixed charge, and the layer was put at the interface by hand. The potentials have no explicit long-range electrostatics. PET-MAD's energies favour large dipoles more than r²SCAN's do, so it probably exaggerates differences between layers. The slab's free faces can set its gap. The melt's height is fixed by an assumed volume for each oxide, which the added thickness mostly repeats.", "note": "This is one small glass. Its step scatters from glass to glass by 0.6 to 1.2 V, depending on the layer, so only the mean of many is a prediction. A state's shares are as our DFT code divides it among the atoms, and another division would give other shares.", "caution": "Some of these results are doubtful; see the notes after them.", "zero_of_the_shifts": "The blank only adds HfO₂ to HfO₂, which should shift nothing, yet its vacuum step lies 0.41 ± 0.05 V from that of the stack with no layer, for an unknown cause. So the zero of these shifts is unsure by about that much, and those from the blank were mostly more negative than the measured ones.", "threshold_shift_of_all_cells_V": {"mean": -0.687, "standard_error": 0.083, "cells": 125, "mean_from_the_stack_with_no_layer": -0.275}, "r2SCAN": {"vacuum_step_hafnia_less_silica_eV": -0.615, "slab_gap_eV": 3.827, "highest_filled_state_shares": {"O": 0.92, "Si": 0.0, "Hf": 0.0, "Sm": 0.07}, "lowest_empty_state_shares": {"O": 0.6, "Si": 0.37, "Hf": 0.0, "Sm": 0.03}, "threshold_shift_V": -0.442, "largest_force_left_eV_per_angstrom": 0.172, "dopants": {"Sm": {"effective_coordination_number": 5.57, "oxygen_bond_angstrom": 2.332, "share_of_its_oxygens_on_Si": 0.33, "share_of_its_oxygens_on_Hf": 0.56}}, "Si_O_Si_bridges": 42, "oxygens_on_one_Si": 12, "O_O_bonds": 0}, "structure_from_the_learned_potentials": {"cell_angstrom": [10.5, 10.5, 30.0], "elements": "O Si O O Si O O O Si O O O Si Si O O Si O O Si Si Si O O O O O O O Si Si O O Si O Si Si O Si O O O O O O O Si O O Si O Si O Si O Si O O O Si O O O Si O O Si Si O O O O O O Hf O O Hf O Hf O Hf O O Hf O O O O O O Hf O O Hf Hf O O Hf O Hf O O O O O O Hf Hf Hf O Hf O Hf Hf O Hf O O O O Hf O O O Hf Hf O O Hf O O O Hf O O Hf O O O Hf O O O O O O O Sm O Sm O O Sm Sm O O O Sm Sm Sm O O Sm O O O O O Sm Sm Sm Sm O", "tags": "111010011110011110000000011011011100110100001000111110100110100100001011222122221211212122112121111122112111112221121122112212211222121112221221111111111111111111111111111111", "positions_angstrom": [[1.485, 1.902, 15.082], [8.172, 1.311, 12.354], [5.901, 6.059, 9.023], [5.727, 4.44, 7.155], [5.122, 8.804, 11.223], [9.86, 3.636, 5.755], [4.069, 10.345, 7.494], [7.794, 7.359, 10.238], [0.653, 9.66, 10.216], [6.68, 3.654, 9.398], [6.602, 9.35, 11.505], [3.89, 1.062, 5.152], [5.192, 7.603, 5.94], [6.281, 2.258, 10.112], [0.824, 6.391, 10.334], [3.049, 6.182, 9.154], [1.606, 6.945, 9.065], [2.062, 2.992, 5.504], [9.553, 6.292, 5.913], [6.739, 4.906, 8.313], [4.602, 10.347, 5.949], [10.162, 10.208, 6.381], [0.714, 2.523, 7.692], [4.682, 3.587, 5.067], [3.867, 2.398, 7.41], [8.402, 4.83, 10.955], [1.346, 6.891, 13.015], [0.279, 1.008, 5.584], [9.676, 2.822, 9.665], [8.441, 8.523, 9.271], [3.622, 2.554, 5.79], [1.472, 8.597, 9.208], [5.061, 2.288, 11.211], [8.061, 6.354, 11.511], [6.201, 0.14, 6.116], [4.479, 6.776, 8.783], [1.345, 2.783, 16.456], [0.626, 0.8, 9.952], [4.22, 1.172, 8.436], [3.227, 1.26, 9.68], [7.399, 4.626, 5.179], [4.439, 8.884, 5.242], [8.222, 4.952, 7.626], [5.248, 6.187, 5.145], [5.753, 1.266, 8.938], [1.017, 6.368, 7.621], [5.783, 4.693, 5.563], [9.318, 7.638, 8.249], [9.546, 6.777, 12.122], [0.547, 6.081, 11.888], [4.126, 10.154, 11.458], [3.786, 1.245, 11.218], [1.209, 9.548, 11.726], [8.778, 4.847, 6.08], [7.528, 1.567, 10.88], [7.301, 9.563, 6.619], [8.658, 9.953, 5.84], [9.24, 0.13, 12.647], [4.7, 8.006, 12.592], [10.303, 7.266, 7.005], [9.281, 2.597, 12.327], [10.142, 0.188, 7.935], [4.367, 7.405, 7.31], [9.532, 3.672, 11.085], [7.586, 9.566, 8.222], [0.325, 8.695, 6.351], [10.347, 1.604, 8.703], [0.586, 2.57, 6.076], [0.34, 4.432, 11.786], [6.732, 8.081, 6.216], [9.544, 9.261, 10.214], [4.694, 8.055, 9.845], [8.651, 9.329, 22.918], [5.152, 6.606, 23.118], [1.653, 8.08, 24.503], [6.782, 0.496, 16.796], [3.394, 1.684, 24.927], [10.399, 0.244, 23.397], [5.145, 4.076, 22.921], [10.399, 5.492, 23.404], [6.884, 5.243, 21.242], [5.154, 8.079, 24.508], [2.859, 3.055, 17.068], [1.098, 10.021, 14.246], [6.9, 0.242, 23.404], [3.428, 6.077, 17.451], [6.898, 1.682, 24.932], [6.987, 10.186, 21.279], [10.402, 9.375, 24.87], [1.65, 6.605, 23.115], [1.702, 7.701, 19.008], [4.37, 4.278, 17.222], [1.648, 1.356, 23.111], [5.902, 2.898, 17.623], [8.646, 2.828, 24.508], [1.622, 9.108, 20.75], [3.421, 5.209, 21.265], [10.106, 6.543, 17.536], [6.925, 1.4, 18.608], [10.403, 5.22, 21.3], [1.646, 2.828, 24.504], [6.905, 9.375, 24.88], [8.759, 2.672, 18.697], [1.432, 10.419, 19.215], [3.401, 6.936, 24.927], [10.402, 8.009, 20.95], [1.592, 5.258, 19.402], [1.647, 3.849, 20.799], [10.351, 1.368, 19.343], [1.492, 10.4, 16.23], [10.398, 1.681, 24.928], [3.4, 5.492, 23.402], [8.651, 6.606, 23.116], [3.13, 1.12, 19.24], [8.574, 3.808, 20.754], [8.649, 1.359, 23.115], [10.409, 6.497, 19.617], [5.175, 0.478, 19.169], [3.404, 9.378, 24.879], [10.403, 6.933, 24.932], [10.37, 0.072, 21.207], [8.741, 9.377, 20.74], [5.157, 9.326, 22.922], [5.15, 1.355, 23.118], [4.987, 4.978, 19.17], [8.653, 8.079, 24.505], [6.899, 5.491, 23.406], [6.816, 2.688, 20.477], [2.767, 8.686, 15.786], [3.399, 0.242, 23.401], [6.889, 4.124, 24.882], [1.656, 9.327, 22.918], [1.593, 2.473, 19.339], [5.146, 2.83, 24.507], [8.644, 0.138, 19.118], [10.256, 2.717, 20.917], [5.204, 3.863, 20.867], [8.64, 4.078, 22.924], [6.904, 6.932, 24.933], [1.646, 4.077, 22.921], [3.4, 6.522, 19.577], [10.392, 4.124, 24.878], [3.395, 4.127, 24.879], [3.255, 7.944, 21.016], [3.648, 2.71, 20.549], [5.114, 7.736, 19.17], [6.028, 7.971, 15.541], [8.786, 5.182, 19.329], [6.437, 2.368, 15.382], [7.87, 3.925, 15.398], [5.05, 9.329, 20.696], [7.116, 1.252, 13.563], [3.223, 0.071, 21.092], [9.046, 4.454, 17.15], [10.122, 8.682, 13.231], [8.352, 7.93, 19.351], [0.568, 4.173, 16.384], [0.5, 1.561, 17.268], [8.669, 8.232, 16.894], [1.598, 7.101, 16.82], [4.828, 9.508, 16.542], [7.489, 6.19, 17.054], [3.181, 0.347, 17.319], [0.777, 1.356, 13.027], [4.737, 10.227, 14.524], [8.586, 8.369, 14.713], [7.089, 6.403, 12.77], [5.14, 4.376, 15.428], [2.709, 1.635, 12.304], [6.68, 5.925, 14.948], [3.091, 9.136, 13.461], [6.581, 9.229, 13.733], [6.839, 6.359, 19.148], [0.21, 9.035, 16.799]]}, "structure_after_r2SCAN": {"cell_angstrom": [10.5, 10.5, 30.0], "elements": "O Si O O Si O O O Si O O O Si Si O O Si O O Si Si Si O O O O O O O Si Si O O Si O Si Si O Si O O O O O O O Si O O Si O Si O Si O Si O O O Si O O O Si O O Si Si O O O O O O Hf O O Hf O Hf O Hf O O Hf O O O O O O Hf O O Hf Hf O O Hf O Hf O O O O O O Hf Hf Hf O Hf O Hf Hf O Hf O O O O Hf O O O Hf Hf O O Hf O O O Hf O O Hf O O O Hf O O O O O O O Sm O Sm O O Sm Sm O O O Sm Sm Sm O O Sm O O O O O Sm Sm Sm Sm O", "tags": "111010011110011110000000011011011100110100001000111110100110100100001011222122221211212122112121111122112111112221121122112212211222121112221221111111111111111111111111111111", "positions_angstrom": [[1.06, 2.147, 14.775], [8.004, 1.493, 12.23], [5.902, 6.064, 9.003], [5.727, 4.44, 7.155], [5.14, 8.72, 11.257], [9.86, 3.636, 5.755], [4.069, 10.345, 7.494], [7.7, 7.444, 10.124], [0.665, 9.641, 10.13], [6.627, 3.659, 9.376], [6.615, 9.262, 11.535], [3.89, 1.062, 5.152], [5.192, 7.603, 5.94], [6.245, 2.255, 10.033], [0.904, 6.527, 10.451], [3.045, 6.161, 9.128], [1.61, 6.944, 9.073], [2.062, 2.992, 5.504], [9.553, 6.292, 5.913], [6.739, 4.906, 8.313], [4.602, 10.347, 5.949], [10.162, 10.208, 6.381], [0.714, 2.523, 7.692], [4.682, 3.587, 5.067], [3.867, 2.398, 7.41], [8.471, 4.974, 10.47], [1.035, 6.795, 13.219], [0.279, 1.008, 5.584], [9.624, 2.784, 9.604], [8.441, 8.555, 9.232], [3.622, 2.554, 5.79], [1.463, 8.604, 9.095], [5.055, 2.285, 11.158], [7.937, 6.316, 11.267], [6.201, 0.14, 6.116], [4.479, 6.776, 8.783], [0.724, 2.979, 16.114], [0.637, 0.806, 9.944], [4.22, 1.172, 8.436], [3.223, 1.245, 9.675], [7.399, 4.626, 5.179], [4.439, 8.884, 5.242], [8.222, 4.952, 7.626], [5.248, 6.187, 5.145], [5.754, 1.26, 8.866], [1.017, 6.368, 7.621], [5.783, 4.693, 5.563], [9.318, 7.638, 8.249], [9.358, 6.715, 12.026], [0.394, 6.082, 11.924], [4.214, 10.127, 11.393], [3.822, 1.196, 11.196], [1.214, 9.466, 11.61], [8.778, 4.847, 6.08], [7.491, 1.508, 10.7], [7.301, 9.563, 6.619], [8.658, 9.953, 5.84], [9.114, 0.381, 12.515], [4.645, 8.018, 12.665], [10.303, 7.266, 7.005], [8.957, 2.868, 12.196], [10.142, 0.188, 7.935], [4.367, 7.405, 7.31], [9.426, 3.768, 10.905], [7.586, 9.566, 8.222], [0.325, 8.695, 6.351], [10.347, 1.604, 8.703], [0.586, 2.57, 6.076], [0.256, 4.431, 11.661], [6.732, 8.081, 6.216], [9.549, 9.257, 10.206], [4.663, 8.002, 9.886], [7.925, 9.376, 22.484], [4.426, 6.654, 22.683], [0.927, 8.128, 24.069], [6.287, 0.606, 16.387], [2.668, 1.732, 24.493], [9.672, 0.291, 22.963], [4.419, 4.124, 22.487], [9.673, 5.54, 22.97], [6.149, 5.304, 20.821], [4.428, 8.127, 24.074], [2.159, 3.221, 16.881], [0.786, 10.252, 13.973], [6.174, 0.29, 22.97], [2.691, 6.14, 16.96], [6.172, 1.729, 24.498], [6.298, 10.385, 20.873], [9.676, 9.423, 24.436], [0.924, 6.653, 22.681], [0.948, 7.743, 18.534], [3.684, 4.4, 16.792], [0.922, 1.404, 22.677], [5.236, 3.004, 17.176], [7.92, 2.876, 24.074], [0.882, 9.164, 20.248], [2.667, 5.273, 20.828], [9.354, 6.645, 17.131], [6.284, 1.528, 18.17], [9.718, 5.282, 20.866], [0.92, 2.876, 24.07], [6.179, 9.423, 24.446], [8.054, 2.747, 18.304], [0.726, 10.47, 18.66], [2.675, 6.984, 24.493], [9.63, 8.084, 20.401], [0.874, 5.266, 18.925], [0.92, 3.924, 20.399], [9.644, 1.454, 18.929], [0.906, 10.506, 15.961], [9.672, 1.729, 24.494], [2.674, 5.54, 22.968], [7.925, 6.654, 22.682], [2.442, 1.226, 18.861], [7.844, 3.89, 20.324], [7.923, 1.407, 22.681], [9.762, 6.514, 19.144], [4.53, 0.511, 18.667], [2.678, 9.426, 24.444], [9.677, 6.981, 24.497], [9.7, 0.136, 20.751], [8.004, 9.486, 20.312], [4.431, 9.374, 22.488], [4.424, 1.403, 22.684], [4.185, 5.045, 18.748], [7.927, 8.127, 24.071], [6.173, 5.539, 22.971], [6.077, 2.798, 20.011], [2.252, 8.835, 15.595], [2.673, 0.29, 22.967], [6.163, 4.172, 24.448], [0.93, 9.375, 22.483], [0.888, 2.504, 19.009], [4.42, 2.878, 24.072], [7.988, 0.202, 18.659], [9.508, 2.787, 20.502], [4.47, 3.952, 20.45], [7.914, 4.126, 22.49], [6.177, 6.98, 24.498], [0.92, 4.125, 22.487], [2.61, 6.597, 19.076], [9.665, 4.172, 24.444], [2.669, 4.175, 24.445], [2.493, 7.979, 20.548], [2.968, 2.746, 20.178], [4.246, 7.853, 18.534], [5.678, 8.25, 15.502], [8.084, 5.264, 18.908], [5.511, 2.401, 14.891], [7.058, 4.02, 14.867], [4.388, 9.343, 20.237], [6.866, 1.408, 13.335], [2.496, 0.102, 20.626], [8.31, 4.458, 16.635], [9.761, 8.812, 13.039], [7.333, 8.15, 18.991], [-0.005, 4.398, 15.919], [-0.213, 1.78, 16.835], [7.912, 8.396, 16.576], [0.846, 7.012, 16.079], [4.262, 9.604, 16.571], [6.763, 6.15, 16.596], [2.554, 0.619, 16.943], [0.641, 1.605, 12.7], [4.316, 10.592, 14.437], [8.069, 8.334, 14.321], [6.791, 6.051, 12.29], [4.324, 4.497, 14.951], [2.79, 1.53, 12.338], [5.969, 6.051, 14.417], [2.835, 9.305, 13.351], [6.283, 9.628, 13.764], [6.064, 6.4, 18.66], [-0.438, 9.084, 16.155]]}, "notes_on_the_results": {"known_limit": "Where our DFT code holds a lanthanide's 4f shell in the core, it uses pslibrary's PAW files with an added f projector. That projector was set by agreement with VASP, so a repeat in VASP isn't wholly independent. "}, "run_times": ["melt and quench of 2 cells with the learned potential PET-MAD, 64 runs (174 atoms): 2,109 to 6,602 s each on 4 vCPUs (AMD EPYC, Intel Xeon).", "r²SCAN relaxation in our DFT code, 126 runs (174 atoms): 210 to 1,578 s each on 16 vCPUs (AMD EPYC, Intel Xeon).", "HSE06 single point in our DFT code, 4 runs (174 atoms): 785 to 1,140 s each on 16 vCPUs (AMD EPYC, Intel Xeon)."]}